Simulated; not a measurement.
{"subject": "Diffusion of N as an interstitial along the coincidence interface of C54 TiSi2(001) with N-terminated TiN(111)", "series": ["Interstitials diffusing along the coincidence interface of C54 TiSi2(001) with N-terminated TiN(111), in which the moving element changes", "Diffusion of N as an interstitial along interfaces of TiSi2 (C54), in which the liner or cap changes"], "method": "Plane-wave PAW r²SCAN, at a cutoff of 510 eV, with no spin–orbit coupling, zero-point energy, tunnelling or entropy. The periodic cell has 253 sites and one defect, 12.6 Å from its images. Its size is fixed, as are the atoms at its second interface, 11.9 Å away through the TiSi2 and 9.1 Å on the other side. The perfect crystal's cell has 96 sites, and meshes that are about as dense. A learned potential proposed the defect's forms and the hops between them, some of several atoms at once, from 4.5 Å into the TiSi2, where heights are negative, to 1.0 Å beyond the interface. The guest wasn't tried on the sites of the TiN or inside that, where it may lie lower. An optimiser of ours then relaxed on r²SCAN's forces the forms that might be lowest, and the forms and saddles of the lowest routes, aiming at 0.03 eV/Å, on 4 k-points and with a Gaussian smearing of 0.25 eV. Those runs had no spin. Hops in which atoms pass from site to site in a ring round the cell, or that take an antisite about half its width from the rest of the defect, were left out. Each relaxed hop was traced from end to end, in steps that move no atom by more than about 1 Å, so a short one may have no points but its ends and its top. No frequencies were calculated. Each energy is a single point on 21 k-points, with a search for lower electronic states, extrapolated from a smearing of 0.15 eV. There the program solves a few k-points and interpolates to the rest, and the search's trials take a coarser mesh. The other methods are such single points on r²SCAN's deciding structures, on 21 k-points, scaled to their own volume of TiSi2: PBEsol (480 eV, lengths × 0.996) and RPBE (480 eV, lengths × 1.0114). Lengths, charges and moments are r²SCAN's. A route is a chain of hops that carries N on without end, at least partly along the named direction, and its migration barrier is its highest point over that defect's lowest form. Each migration barrier counts from the lowest state in its own cell, so where the interface binds the mover it can have a higher one than the crystal and still carry more.", "known_errors": "In random cases without a gap, a second search, twice as hard and on another potential, changed the easiest direction's value by 0.03 eV on average (2% of the mean value), and by over 0.1 eV in 4 of 32, and the other direction's by 0.02 eV on average (1% of the mean value), and by over 0.1 eV in 3 of 32. In tests, mostly of metals' grain boundaries, a new search in a cell of about twice the area changed the easiest direction's value by 0.15 eV on average (8% of the mean value), and by over 0.1 eV in 7 of 12, and the other direction's by 0.13 eV on average (6% of the mean value), and by over 0.1 eV in 3 of 11. One ordered boundary or interface at 0 K isn't a real one, which is more disordered and has many routes.", "lab_check": "This sort missed its lab check, of activation energies along wires' interfaces. Differences between liners or caps were off by 0.39 eV, or 128% of their measured size. Real liners and caps are often amorphous, and ours are crystals.", "clean_interface": {"method": "r²SCAN", "surface_cells_of_wire_and_partner": [7, 19], "angle_between_their_shortest_lattice_vectors_deg": 4.2, "wire_strain_percent": 0, "partner_principal_strains_percent": [-3.1, -3.6], "wire_thickness_A": 11.9, "partner_thickness_A": 9.1, "wire_atoms_in_a_full_layer": 21, "wire_atoms_added_at_the_interface": -6, "wires_outer_layers": [{"atoms": 15, "spacing_from_the_partners_first_layer_A": 1.25}], "pairs_across_the_interface": {"Si-N": {"shortest_A": 1.71, "within_2.18_A": {"pairs_per_nm2": 8.7, "mean_A": 1.79}}, "Si-Ti": {"shortest_A": 2.63, "within_3.25_A": {"pairs_per_nm2": 7.3, "mean_A": 2.9}}, "Ti-N": {"shortest_A": 1.96, "within_2.77_A": {"pairs_per_nm2": 17.4, "mean_A": 2.04}}, "Ti-Ti": {"shortest_A": 2.81, "within_3.84_A": {"pairs_per_nm2": 17.4, "mean_A": 2.94}}}, "work_of_parting_one_layer_within_the_wire_J_m2": 2.88, "doubts": ["Some of these results are doubtful; see the notes after them."], "found_by": "learned potentials' searches over translations and the number of the wire's formula units, with the lowest forms relaxed in r²SCAN. The orientation and termination were chosen, and the interface was kept sharp.", "antisites": "The clean interface already has Ti on a site of the crystal's Si (0.5 Å from the plane) and Si on sites of the crystal's Ti (2.7 to 3.0 Å from the plane). Sites here are named by their atoms in the clean cell. So a guest or vacancy in such an atom's place is really on the other sublattice, and its binding includes that antisite's removal, while the other element in its place restores the crystal's order.", "notes_on_the_results": {"doubts": ["At this strain the bare N-terminated face is metastable. "]}}, "in_the_perfect_crystal": [{"defect": "N as an interstitial", "searched": {"PET-MAD": {"starts": 41, "forms": 6, "paths": 241}, "r²SCAN": {"forms": 4, "paths": 4, "further_tops_looked_at": 47}}, "forms": [{"form": "A", "N": {"neighbours_A": {"Si": [1.74, 1.74], "Ti": [1.88]}, "next_atom_beyond_those_A": 2.3, "Voronoi_volume_A3": 9.1, "Bader_charge_e": -2.22}, "over_the_lowest_form_eV": {"r²SCAN": 0.0}}, {"form": "B", "N": {"neighbours_A": {"Si": [1.81, 1.84, 1.91], "Ti": [1.89]}, "next_atom_beyond_those_A": 2.32, "Voronoi_volume_A3": 8.7, "Bader_charge_e": -2.31}, "over_the_lowest_form_eV": {"r²SCAN": 0.62}}, {"form": "C", "N": {"neighbours_A": {"Si": [1.76, 1.84], "Ti": [1.87, 2.02]}, "next_atom_beyond_those_A": 2.55, "Voronoi_volume_A3": 9.0, "Bader_charge_e": -2.11}, "over_the_lowest_form_eV": {"r²SCAN": 0.73}}], "main_hops": [{"hop": 1, "between_forms": ["B", "C"], "atoms_that_move_A": [["N", 0.44]], "N_at_the_top": {"neighbours_A": {"Si": [1.76, 1.84], "Ti": [1.87, 2.02]}, "next_atom_beyond_those_A": 2.55, "Voronoi_volume_A3": 9.0, "Bader_charge_e": -2.11}, "top": "Its higher end, as no barrier was found between the two.", "top_over_its_two_ends_eV": {"r²SCAN": [0.11, 0.0]}, "top_over_the_lowest_form_eV": {"r²SCAN": 0.73}}, {"hop": 2, "between_forms": ["B", "B"], "atoms_that_move_A": [["N", 2.49]], "N_at_the_top": {"neighbours_A": {"Si": [1.69, 1.71]}, "next_atom_beyond_those_A": 2.15, "Voronoi_volume_A3": 9.5, "Bader_charge_e": -2.22}, "top_over_its_two_ends_eV": {"r²SCAN": [0.28, 0.28]}, "top_over_the_lowest_form_eV": {"r²SCAN": 0.91}}, {"hop": 3, "between_forms": ["B", "C"], "atoms_that_move_A": [["N", 1.72]], "N_at_the_top": {"neighbours_A": {"Si": [1.71, 1.96], "Ti": [1.84]}, "next_atom_beyond_those_A": 2.33, "Voronoi_volume_A3": 9.3, "Bader_charge_e": -2.02}, "top_over_its_two_ends_eV": {"r²SCAN": [0.31, 0.2]}, "top_over_the_lowest_form_eV": {"r²SCAN": 0.93}}], "lowest_route_in_any_direction": {"hops_in_a_repeat": 6, "repeat_A": 5.92, "highest_hop": 3, "migration_barrier_eV": {"r²SCAN": 0.93, "PBEsol": 0.81, "RPBE": 0.82}}}], "at_the_interface": [{"defect": "N as an interstitial", "searched": {"PET-MAD": {"starts": 224, "forms": 218, "paths": 629}, "r²SCAN": {"forms": 56, "paths": 30, "further_tops_looked_at": 18}}, "forms": [{"form": "A", "N": {"height_A": -1.85, "neighbours_A": {"Si": [1.8, 1.82, 1.82]}, "next_atom_beyond_those_A": 2.24, "Voronoi_volume_A3": 10.9, "Bader_charge_e": -2.35}, "atoms_between_sites": ["N", "Si"], "host_atoms_well_off_their_sites": 1, "over_the_lowest_form_eV": {"r²SCAN": 0.0}}, {"form": "B", "N": {"height_A": -2.01, "neighbours_A": {"Si": [1.74, 1.78, 1.79]}, "next_atom_beyond_those_A": 2.28, "Voronoi_volume_A3": 11.2}, "atoms_between_sites": ["N", "Si", "Si", "Si"], "host_atoms_well_off_their_sites": 2, "over_the_lowest_form_eV": {"r²SCAN": 0.06}}, {"form": "C", "N": {"height_A": -2.01, "neighbours_A": {"Si": [1.74, 1.78, 1.79]}, "next_atom_beyond_those_A": 2.28, "Voronoi_volume_A3": 11.2}, "atoms_between_sites": ["N", "Si", "Si", "Si"], "host_atoms_well_off_their_sites": 3, "over_the_lowest_form_eV": {"r²SCAN": 0.08}}, {"form": "D", "N": {"height_A": -1.84, "neighbours_A": {"Si": [1.79, 1.8, 1.9]}, "next_atom_beyond_those_A": 2.28, "Voronoi_volume_A3": 11.2, "Bader_charge_e": -2.29}, "atoms_between_sites": ["N", "Si", "Si", "Si", "Si"], "host_atoms_well_off_their_sites": 3, "over_the_lowest_form_eV": {"r²SCAN": 0.31}}, {"form": "E", "N": {"height_A": -1.82, "neighbours_A": {"Si": [1.71, 1.8, 1.82]}, "next_atom_beyond_those_A": 2.39, "Voronoi_volume_A3": 11.1, "Bader_charge_e": -2.34}, "over_the_lowest_form_eV": {"r²SCAN": 0.33}}, {"form": "F", "N": {"height_A": -1.46, "neighbours_A": {"Si": [1.72, 1.72, 1.79]}, "next_atom_beyond_those_A": 2.39, "Voronoi_volume_A3": 11.0, "Bader_charge_e": -2.36}, "atoms_between_sites": ["N", "Si", "Si"], "host_atoms_well_off_their_sites": 2, "over_the_lowest_form_eV": {"r²SCAN": 0.59}}, {"form": "G", "N": {"height_A": -1.52, "neighbours_A": {"Si": [1.72, 1.73, 1.81]}, "next_atom_beyond_those_A": 2.37, "Voronoi_volume_A3": 10.9, "Bader_charge_e": -2.36}, "atoms_between_sites": ["N", "Si", "Si"], "host_atoms_well_off_their_sites": 1, "over_the_lowest_form_eV": {"r²SCAN": 0.69}}, {"form": "H", "N": {"height_A": -1.53, "neighbours_A": {"Si": [1.81, 1.87, 1.9, 1.99]}, "next_atom_beyond_those_A": 2.25, "Voronoi_volume_A3": 8.9, "Bader_charge_e": -2.4}, "atoms_between_sites": ["N", "Si", "Si"], "host_atoms_well_off_their_sites": 2, "over_the_lowest_form_eV": {"r²SCAN": 1.15}}, {"form": "I", "N": {"height_A": -1.47, "neighbours_A": {"Si": [1.79, 1.82, 1.9]}, "next_atom_beyond_those_A": 2.25, "Voronoi_volume_A3": 9.4, "Bader_charge_e": -2.24}, "over_the_lowest_form_eV": {"r²SCAN": 1.31}}], "main_hops": [{"hop": 1, "between_forms": ["A", "G"], "atoms_that_move_A": [["N", 1.58]], "N_at_the_top": {"height_A": -1.64, "neighbours_A": {"Si": [1.7, 1.77]}, "next_atom_beyond_those_A": 2.16, "Voronoi_volume_A3": 12.2, "Bader_charge_e": -2.1}, "top_over_its_two_ends_eV": {"r²SCAN": [1.44, 0.75]}, "top_over_the_lowest_form_eV": {"r²SCAN": 1.44}}, {"hop": 2, "between_forms": ["F", "D"], "atoms_that_move_A": [["N", 1.46], ["Si", 0.86]], "N_at_the_top": {"height_A": -1.8, "neighbours_A": {"Si": [1.66, 1.71]}, "next_atom_beyond_those_A": 2.14, "Voronoi_volume_A3": 11.8, "Bader_charge_e": -2.16}, "top_over_its_two_ends_eV": {"r²SCAN": [0.87, 1.15]}, "top_over_the_lowest_form_eV": {"r²SCAN": 1.46}}, {"hop": 3, "between_forms": ["E", "I"], "atoms_that_move_A": [["N", 1.34]], "N_at_the_top": {"height_A": -1.54, "neighbours_A": {"Si": [1.77, 1.79]}, "next_atom_beyond_those_A": 2.15, "Voronoi_volume_A3": 9.8, "Bader_charge_e": -2.09}, "top_over_its_two_ends_eV": {"r²SCAN": [1.15, 0.17]}, "top_over_the_lowest_form_eV": {"r²SCAN": 1.48}}, {"hop": 4, "between_forms": ["H", "I"], "atoms_that_move_A": [["Si", 1.13]], "Si_at_the_top": {"height_A": -2.35, "neighbours_A": {"Si": [2.42, 2.46, 2.53, 2.55], "Ti": [2.57, 2.63, 3.01], "N": [2.89]}, "next_atom_beyond_those_A": 3.11, "Voronoi_volume_A3": 15.2, "Bader_charge_e": -0.54}, "top_over_its_two_ends_eV": {"r²SCAN": [0.34, 0.19]}, "top_over_the_lowest_form_eV": {"r²SCAN": 1.5}}], "lowest_route_along_[110]": {"hops_in_a_repeat": 21, "repeat_A": {"[110]": 2.31, "the normal to [110]": 12.4}, "highest_hop": 4, "migration_barrier_eV": {"r²SCAN": 1.5, "PBEsol": 1.14, "RPBE": 1.34}}, "lowest_route_along_the_normal_to_[110]": {"hops_in_a_repeat": 21, "repeat_A": {"[110]": 2.31, "the normal to [110]": 12.4}, "highest_hop": 4, "migration_barrier_eV": {"r²SCAN": 1.5, "PBEsol": 1.14, "RPBE": 1.34}}}], "result": {"in the perfect crystal": {"migration_barrier_eV": {"r²SCAN": 0.93, "PBEsol": 0.81, "RPBE": 0.82}}, "along [110]": {"migration_barrier_eV": {"r²SCAN": 1.5, "PBEsol": 1.14, "RPBE": 1.34}}, "along the normal to [110]": {"migration_barrier_eV": {"r²SCAN": 1.5, "PBEsol": 1.14, "RPBE": 1.34}}, "segregation_energy_eV_negative_if_bound": {"r²SCAN": -1.81, "PBEsol": -1.73, "RPBE": -1.72}, "easiest_top_over_the_lowest_state_in_the_perfect_crystal_eV": {"r²SCAN": -0.31, "PBEsol": -0.58, "RPBE": -0.38}, "easiest_direction_less_the_perfect_crystal_eV": {"r²SCAN": 0.57, "PBEsol": 0.33, "RPBE": 0.52}, "agreement": "The methods agree on the sign. In r²SCAN, PBEsol and RPBE the migration barrier is higher along the interface. They span 0.24 eV, or 42% of the largest.", "with_the_segregation_energy_counted": {"about": "That difference plus the segregation energy is the change in the activation energy of the flux that this defect carries, while it's dilute and in equilibrium with the perfect crystal. A strongly bound one soon fills its sites, and then gains less. Another defect may carry more.", "easiest_direction_less_the_perfect_crystal_eV": {"r²SCAN": -1.24, "PBEsol": -1.4, "RPBE": -1.2}, "agreement": "The methods agree on the sign. In r²SCAN, PBEsol and RPBE that flux has a lower activation energy along the interface. They span 0.20 eV, or 14% of the largest."}, "log10_rates": {"about": "The common logarithm of (kT/h) exp(−E/kT), per second, with that migration barrier as E. The prefactor is assumed, and entropies and correlation are left out, so it may be off by a few powers of ten. It's for a defect that is already there.", "at_100_C": {"easiest direction": {"r²SCAN": -7.4, "PBEsol": -2.5, "RPBE": -5.2, "spread": 4.9}, "perfect crystal": {"r²SCAN": 0.3, "PBEsol": 2.0, "RPBE": 1.8, "spread": 1.7}}, "at_400_C": {"easiest direction": {"r²SCAN": 1.9, "PBEsol": 4.6, "RPBE": 3.1, "spread": 2.7}, "perfect crystal": {"r²SCAN": 6.2, "PBEsol": 7.1, "RPBE": 7.0, "spread": 0.9}}}}, "structures": {"of": "N as an interstitial, at the interface, relaxed in r²SCAN", "cell_A": [[11.873, 4.1324, 0.0], [2.3153, 12.3972, 0.0], [0.3063, 0.0938, 21.0042]], "interface_at_z_A": 10.5, "symbols": "Ti Si Si Ti Si Si Ti Si Si Ti Si Si Ti Si Si Ti Si Si Ti Si Si Ti Ti Ti Ti Ti Ti Ti Ti Ti Ti Ti Ti Ti Ti Ti Ti Ti Ti Ti N N N N N N N N N N N N N N N N N N N Ti Si Si Ti Si Si Ti Si Si Ti Si Si Ti Si Si Ti Si Si Ti Si Si Ti Si Si Ti Si Si Ti Si Si Ti Si Si Ti Si Si Ti Si Si Ti Si Si Ti Si Si Ti Si Si Ti Si Si Ti Si Si Ti Si Si Ti Si Si Ti Si Si Ti Si Si Ti Si Si Ti Si Si Ti Si Si Ti Si Si Ti Si Si Ti Si Si Ti Si Si Si Si Si Ti Si Ti Si Si Ti Si Si Ti N N N N N N N N N N N N N N N N N N N Ti Ti Ti Ti Ti Ti Ti Ti Ti Ti Ti Ti Ti Ti Ti Ti Ti Ti Ti N N N N N N N N N N N N N N N N N N N Ti Ti Ti Ti Ti Ti Ti Ti Ti Ti Ti Ti Ti Ti Ti Ti Ti Ti Ti N N N N N N N N N N N N N N N N N N N N", "lowest_form_A": [[4.23, 11.3, 19.95], [4.2, 8.62, 19.96], [6.61, 9.92, 20.21], [4.39, 3.0, 20.17], [6.69, 12.44, 19.87], [9.08, 14.27, 20.21], [11.35, 15.36, 20.13], [11.44, 12.15, 20.26], [13.28, 13.7, 20.26], [6.82, 7.1, 20.14], [6.7, 4.38, 20.23], [9.04, 5.6, 20.12], [11.51, 7.2, 20.19], [11.72, 4.64, 20.27], [1.91, 1.94, 20.2], [9.15, 11.1, 19.98], [9.21, 8.44, 20.2], [11.64, 9.76, 20.3], [1.91, 7.1, 20.34], [2.07, 4.32, 20.4], [4.33, 5.83, 20.17], [7.68, 5.34, 17.33], [4.8, 5.54, 17.37], [6.04, 2.95, 17.36], [9.6, 12.75, 17.4], [3.17, 3.13, 17.39], [6.75, 12.92, 17.27], [7.99, 10.31, 17.37], [12.16, 7.48, 17.37], [1.58, 0.71, 17.34], [5.18, 10.5, 17.3], [6.42, 7.93, 17.32], [10.6, 5.1, 17.39], [2.3, 10.74, 17.43], [3.5, 8.15, 17.32], [11.27, 15.13, 17.39], [12.49, 12.51, 17.43], [1.86, 5.76, 17.43], [10.86, 10.11, 17.4], [9.28, 7.72, 17.34], [6.18, 4.61, 18.52], [3.29, 4.79, 19.04], [4.55, 2.16, 18.41], [8.02, 12.06, 18.59], [1.68, 2.34, 18.46], [5.36, 12.19, 18.52], [6.52, 9.55, 18.49], [10.67, 6.75, 18.43], [14.33, 16.49, 18.62], [3.77, 9.73, 18.6], [4.88, 7.18, 19.0], [9.07, 4.48, 18.64], [12.68, 14.26, 18.68], [2.05, 7.41, 18.45], [9.78, 14.42, 18.58], [10.9, 11.84, 18.57], [12.16, 9.11, 18.67], [9.33, 9.39, 18.63], [7.79, 7.01, 18.41], [2.78, 9.06, 1.19], [5.18, 7.71, 1.29], [5.2, 10.58, 1.26], [5.23, 13.25, 1.18], [7.54, 11.83, 1.22], [5.26, 2.25, 1.41], [9.93, 13.2, 1.27], [12.27, 11.77, 1.5], [12.32, 14.67, 1.33], [5.22, 4.99, 1.3], [7.53, 3.54, 1.37], [7.67, 6.37, 1.37], [9.96, 4.95, 1.28], [2.75, 11.78, 1.26], [0.54, 2.28, 1.4], [7.58, 9.07, 1.25], [9.93, 7.66, 1.38], [9.97, 10.44, 1.34], [12.38, 9.1, 1.46], [2.88, 3.59, 1.4], [2.92, 6.32, 1.37], [5.18, 9.12, 3.39], [5.23, 6.4, 3.47], [7.54, 7.69, 3.46], [7.5, 13.22, 3.49], [7.59, 10.51, 3.37], [9.9, 11.8, 3.48], [12.27, 13.26, 3.48], [12.35, 10.51, 3.58], [2.77, 7.7, 3.43], [7.54, 4.96, 3.51], [9.91, 14.62, 3.5], [9.86, 3.58, 3.46], [0.43, 0.81, 3.42], [2.84, 10.49, 3.39], [5.09, 11.88, 3.37], [9.94, 9.09, 3.5], [9.95, 6.36, 3.47], [12.25, 7.68, 3.52], [2.8, 4.97, 3.53], [2.84, 2.2, 3.44], [5.12, 3.57, 3.51], [4.0, 7.12, 5.64], [6.28, 5.61, 5.63], [6.4, 8.48, 5.54], [6.35, 11.24, 5.48], [8.7, 9.87, 5.54], [8.76, 12.59, 5.62], [11.13, 11.13, 5.72], [1.51, 5.5, 5.65], [1.78, 8.6, 5.51], [6.34, 2.92, 5.71], [11.06, 13.88, 5.66], [8.76, 4.26, 5.63], [13.46, 15.27, 5.56], [3.98, 9.82, 5.49], [3.98, 12.62, 5.52], [8.76, 7.02, 5.67], [11.05, 5.51, 5.53], [11.16, 8.53, 5.64], [1.56, 2.88, 5.62], [3.9, 1.57, 5.65], [3.96, 4.32, 5.71], [6.33, 7.06, 7.71], [6.57, 4.44, 7.9], [8.71, 5.54, 7.86], [8.61, 11.13, 7.76], [8.33, 8.61, 7.59], [11.43, 10.16, 8.26], [1.9, 5.78, 9.83], [2.15, 3.97, 7.83], [3.79, 5.95, 7.82], [11.1, 15.27, 7.82], [11.01, 12.57, 7.79], [13.43, 14.04, 7.85], [3.95, 11.21, 7.58], [4.32, 8.64, 7.86], [6.28, 9.94, 7.58], [12.14, 7.55, 9.85], [11.17, 4.15, 7.64], [1.26, 1.65, 7.91], [3.21, 3.03, 9.99], [6.37, 12.56, 7.74], [8.82, 13.79, 7.85], [4.99, 5.52, 9.99], [8.1, 7.06, 9.54], [9.6, 9.28, 9.49], [4.03, 12.12, 10.01], [4.61, 2.97, 7.79], [1.66, 7.24, 7.44], [6.12, 2.9, 10.01], [11.35, 15.15, 10.27], [12.58, 12.55, 9.9], [5.76, 8.19, 9.86], [7.46, 10.8, 9.91], [10.6, 5.1, 9.9], [3.25, 9.76, 9.58], [10.84, 6.98, 7.45], [9.68, 12.64, 10.01], [12.56, 14.19, 11.2], [9.86, 14.38, 11.16], [11.04, 11.81, 11.17], [12.36, 9.13, 11.12], [8.12, 11.89, 11.14], [9.42, 9.36, 11.22], [10.75, 6.73, 11.07], [5.22, 12.13, 11.25], [6.56, 9.53, 10.82], [7.87, 6.97, 11.24], [9.17, 4.28, 11.19], [3.62, 9.79, 11.28], [5.01, 7.22, 11.13], [6.24, 4.56, 11.17], [2.02, 7.41, 11.08], [3.36, 4.81, 11.02], [4.61, 2.19, 11.13], [1.72, 2.45, 11.13], [12.11, 4.18, 10.99], [12.86, 15.79, 12.45], [7.56, 3.68, 12.41], [11.11, 13.42, 12.48], [12.36, 10.8, 12.29], [8.23, 13.64, 12.34], [9.58, 11.02, 12.38], [10.86, 8.39, 12.29], [3.1, 1.47, 12.32], [6.61, 11.28, 12.39], [7.95, 8.62, 12.38], [9.3, 6.01, 12.3], [3.73, 11.44, 12.49], [5.0, 8.85, 12.41], [6.36, 6.2, 12.39], [2.11, 9.02, 12.34], [3.37, 6.49, 12.26], [4.68, 3.9, 12.4], [1.88, 4.12, 12.34], [12.17, 5.83, 12.33], [11.3, 15.1, 13.67], [6.08, 2.92, 13.62], [9.63, 12.7, 13.64], [10.92, 10.07, 13.63], [6.76, 12.92, 13.61], [8.03, 10.3, 13.6], [9.33, 7.69, 13.59], [1.59, 0.75, 13.64], [5.15, 10.51, 13.63], [6.43, 7.91, 13.6], [7.74, 5.31, 13.62], [2.27, 10.7, 13.68], [3.52, 8.12, 13.6], [4.8, 5.54, 13.61], [12.52, 12.46, 13.64], [1.92, 5.76, 13.61], [3.19, 3.14, 13.62], [12.22, 7.5, 13.59], [10.62, 5.09, 13.6], [9.09, 4.37, 14.88], [6.19, 4.58, 14.92], [9.78, 14.38, 14.89], [11.03, 11.76, 14.93], [4.57, 2.22, 14.85], [8.16, 11.95, 14.84], [9.41, 9.38, 14.86], [1.68, 2.43, 14.87], [5.25, 12.18, 14.85], [6.53, 9.57, 14.86], [7.79, 6.97, 14.84], [11.94, 4.15, 14.92], [3.64, 9.81, 14.88], [4.93, 7.18, 14.84], [12.67, 14.15, 14.91], [2.04, 7.39, 14.91], [3.32, 4.82, 14.89], [12.3, 9.15, 14.87], [10.68, 6.75, 14.86], [7.58, 3.65, 16.12], [4.67, 3.88, 16.12], [8.27, 13.67, 16.08], [9.51, 11.05, 16.15], [3.06, 1.49, 16.08], [6.65, 11.24, 16.06], [7.9, 8.64, 16.08], [12.07, 5.82, 16.11], [3.77, 11.46, 16.13], [5.03, 8.84, 16.08], [6.28, 6.25, 16.11], [12.78, 15.82, 16.16], [2.14, 9.07, 16.16], [3.41, 6.46, 16.15], [11.14, 13.44, 16.16], [12.4, 10.82, 16.16], [1.8, 4.1, 16.13], [10.8, 8.45, 16.11], [9.2, 6.04, 16.12], [4.84, 12.96, 8.65]], "top_of_the_easiest_route_A": [[4.23, 11.3, 19.95], [4.2, 8.62, 19.96], [6.61, 9.92, 20.21], [4.39, 3.0, 20.17], [6.69, 12.44, 19.87], [9.08, 14.27, 20.21], [11.35, 15.36, 20.13], [11.44, 12.15, 20.26], [13.28, 13.7, 20.26], [6.82, 7.1, 20.14], [6.7, 4.38, 20.23], [9.04, 5.6, 20.12], [11.51, 7.2, 20.19], [11.72, 4.64, 20.27], [1.91, 1.94, 20.2], [9.15, 11.1, 19.98], [9.21, 8.44, 20.2], [11.64, 9.76, 20.3], [1.91, 7.1, 20.34], [2.07, 4.32, 20.4], [4.33, 5.83, 20.17], [7.68, 5.34, 17.33], [4.8, 5.54, 17.37], [6.04, 2.95, 17.36], [9.6, 12.75, 17.4], [3.17, 3.13, 17.39], [6.75, 12.92, 17.27], [7.99, 10.31, 17.37], [12.16, 7.48, 17.37], [1.58, 0.71, 17.34], [5.18, 10.5, 17.3], [6.42, 7.93, 17.32], [10.6, 5.1, 17.39], [2.3, 10.74, 17.43], [3.5, 8.15, 17.32], [11.27, 15.13, 17.39], [12.49, 12.51, 17.43], [1.86, 5.76, 17.43], [10.86, 10.11, 17.4], [9.28, 7.72, 17.34], [6.18, 4.61, 18.52], [3.29, 4.79, 19.04], [4.55, 2.16, 18.41], [8.02, 12.06, 18.59], [1.68, 2.34, 18.46], [5.36, 12.19, 18.52], [6.52, 9.55, 18.49], [10.67, 6.75, 18.43], [14.33, 16.49, 18.62], [3.77, 9.73, 18.6], [4.88, 7.18, 19.0], [9.07, 4.48, 18.64], [12.68, 14.26, 18.68], [2.05, 7.41, 18.45], [9.78, 14.42, 18.58], [10.9, 11.84, 18.57], [12.16, 9.11, 18.67], [9.33, 9.39, 18.63], [7.79, 7.01, 18.41], [2.78, 9.04, 1.2], [5.19, 7.69, 1.3], [5.2, 10.55, 1.27], [5.23, 13.22, 1.17], [7.55, 11.79, 1.21], [5.26, 2.22, 1.38], [9.93, 13.17, 1.27], [12.27, 11.74, 1.5], [12.34, 14.65, 1.34], [5.22, 4.97, 1.3], [7.54, 3.52, 1.37], [7.67, 6.33, 1.37], [9.97, 4.92, 1.29], [2.75, 11.75, 1.28], [0.55, 2.24, 1.42], [7.58, 9.04, 1.25], [9.93, 7.63, 1.39], [9.97, 10.41, 1.35], [12.39, 9.06, 1.46], [2.88, 3.56, 1.4], [2.92, 6.3, 1.36], [5.21, 9.09, 3.39], [5.24, 6.35, 3.47], [7.6, 7.65, 3.45], [7.55, 13.18, 3.44], [7.63, 10.46, 3.36], [9.94, 11.77, 3.48], [12.31, 13.22, 3.49], [12.37, 10.48, 3.58], [2.8, 7.67, 3.44], [7.59, 4.92, 3.51], [9.96, 14.59, 3.48], [9.91, 3.54, 3.49], [0.48, 0.78, 3.46], [2.89, 10.44, 3.45], [5.13, 11.84, 3.36], [9.98, 9.04, 3.5], [10.01, 6.31, 3.49], [12.29, 7.65, 3.55], [2.84, 4.93, 3.51], [2.88, 2.17, 3.43], [5.18, 3.52, 3.48], [3.98, 6.97, 5.67], [6.32, 5.54, 5.62], [6.38, 8.3, 5.49], [6.39, 11.14, 5.46], [8.73, 9.76, 5.55], [8.78, 12.53, 5.58], [11.14, 11.08, 5.74], [1.57, 5.45, 5.63], [1.81, 8.56, 5.53], [6.39, 2.86, 5.69], [11.1, 13.85, 5.65], [8.81, 4.24, 5.64], [13.51, 15.24, 5.63], [4.05, 9.7, 5.6], [4.05, 12.51, 5.56], [8.81, 6.96, 5.68], [11.12, 5.44, 5.58], [11.19, 8.47, 5.68], [1.63, 2.81, 5.64], [3.95, 1.46, 5.57], [4.04, 4.18, 5.62], [6.38, 7.01, 7.68], [6.59, 4.41, 7.88], [8.72, 5.52, 7.88], [8.66, 11.1, 7.72], [8.47, 8.52, 7.68], [11.4, 10.25, 8.33], [1.87, 5.81, 9.8], [1.61, 3.98, 7.88], [3.74, 5.4, 7.77], [11.11, 15.26, 7.82], [11.02, 12.59, 7.78], [13.39, 13.98, 7.85], [4.09, 11.18, 7.72], [3.99, 7.82, 8.15], [6.38, 9.67, 7.46], [12.13, 7.57, 9.99], [11.28, 4.12, 7.77], [2.24, 1.49, 7.93], [3.18, 3.13, 9.94], [6.48, 12.43, 7.61], [8.81, 13.76, 7.82], [4.98, 5.62, 9.96], [8.02, 7.01, 9.58], [9.51, 9.49, 9.54], [3.85, 12.31, 9.94], [4.62, 2.87, 7.77], [1.65, 7.14, 7.42], [6.1, 2.94, 10.01], [11.32, 15.15, 10.28], [12.53, 12.55, 9.9], [5.76, 8.42, 9.85], [7.04, 10.89, 9.83], [10.46, 5.14, 9.95], [3.22, 9.66, 9.52], [11.06, 6.83, 7.52], [9.63, 12.63, 10.01], [12.53, 14.2, 11.2], [9.82, 14.4, 11.15], [11.01, 11.83, 11.18], [12.33, 9.15, 11.14], [8.07, 11.93, 11.09], [9.42, 9.37, 11.25], [10.7, 6.75, 11.13], [5.16, 12.19, 11.12], [6.64, 9.52, 11.07], [7.86, 6.98, 11.28], [9.11, 4.3, 11.2], [3.62, 9.78, 11.21], [5.02, 7.29, 11.11], [6.21, 4.6, 11.15], [1.98, 7.43, 11.09], [3.34, 4.88, 11.01], [4.57, 2.24, 11.1], [1.68, 2.5, 11.13], [12.01, 4.21, 11.04], [12.84, 15.81, 12.45], [7.53, 3.7, 12.41], [11.09, 13.43, 12.47], [12.33, 10.82, 12.3], [8.19, 13.66, 12.32], [9.53, 11.05, 12.38], [10.83, 8.41, 12.34], [3.08, 1.5, 12.28], [6.61, 11.31, 12.35], [7.94, 8.65, 12.4], [9.26, 6.03, 12.36], [3.74, 11.46, 12.42], [5.0, 8.87, 12.4], [6.33, 6.23, 12.38], [2.1, 9.06, 12.32], [3.36, 6.54, 12.26], [4.66, 3.93, 12.39], [1.88, 4.15, 12.37], [12.14, 5.86, 12.36], [11.28, 15.12, 13.67], [6.05, 2.94, 13.61], [9.61, 12.72, 13.64], [10.9, 10.1, 13.64], [6.74, 12.95, 13.6], [8.01, 10.32, 13.6], [9.32, 7.7, 13.63], [1.58, 0.76, 13.62], [5.14, 10.53, 13.61], [6.41, 7.93, 13.61], [7.71, 5.32, 13.64], [2.27, 10.72, 13.65], [3.51, 8.14, 13.6], [4.78, 5.56, 13.61], [12.5, 12.49, 13.63], [1.91, 5.79, 13.61], [3.18, 3.16, 13.62], [12.21, 7.52, 13.61], [10.61, 5.1, 13.62], [9.08, 4.38, 14.88], [6.18, 4.6, 14.91], [9.77, 14.39, 14.89], [11.02, 11.78, 14.94], [4.56, 2.23, 14.83], [8.15, 11.98, 14.84], [9.41, 9.39, 14.87], [1.68, 2.44, 14.87], [5.24, 12.2, 14.83], [6.52, 9.59, 14.86], [7.78, 6.98, 14.86], [11.94, 4.15, 14.91], [3.63, 9.82, 14.86], [4.91, 7.19, 14.85], [12.66, 14.16, 14.91], [2.03, 7.4, 14.9], [3.31, 4.83, 14.89], [12.29, 9.16, 14.89], [10.68, 6.76, 14.88], [7.57, 3.65, 16.12], [4.66, 3.88, 16.12], [8.26, 13.68, 16.08], [9.5, 11.06, 16.15], [3.06, 1.49, 16.08], [6.64, 11.26, 16.05], [7.89, 8.65, 16.08], [12.08, 5.82, 16.11], [3.77, 11.46, 16.12], [5.02, 8.85, 16.08], [6.27, 6.25, 16.11], [12.78, 15.82, 16.16], [2.13, 9.07, 16.15], [3.4, 6.47, 16.15], [11.13, 13.45, 16.16], [12.4, 10.83, 16.16], [1.8, 4.1, 16.13], [10.79, 8.46, 16.11], [9.19, 6.04, 16.12], [5.57, 10.08, 9.0]]}, "notes_on_the_results": {"doubts": ["For N as an interstitial, at the interface: its lowest form also has Si of the clean cell over 0.7 Å from any site, as when the guest pushes an atom aside or takes its place, or the other material flexes."]}, "run_times": ["search for forms and paths on the learned potential PET-MAD (254 atoms): 16,425 s on 16 vCPUs (AMD EPYC).", "r²SCAN relaxations of forms, paths and saddles in the DFT code, 23 runs (254 atoms): 24 to 293 s each on one H100.", "force constants on the learned potential PET-MAD, from which DFT's optimiser starts, 21 runs (254 atoms): 72 to 752 s each on 8 vCPUs (AMD EPYC, AMD EPYC 9755, Intel Xeon).", "search for forms and paths on the learned potential PET-MAD, 25 runs (97 to 254 atoms): 2 to 6,567 s each on 8 vCPUs (AMD EPYC, AMD EPYC 9755, Intel Xeon).", "r²SCAN single point, with a search for lower electronic states, in the DFT code, 14 runs (253 to 254 atoms): 57 to 71 s each on one H100.", "PBEsol stresses of the perfect crystal, for its lattice, in the DFT code (6 atoms): 76 s on 16 vCPUs (AMD EPYC).", "PBEsol single point, with a search for lower electronic states, in the DFT code, 5 runs (253 to 254 atoms): 35 to 62 s each on one H100.", "RPBE stresses of the perfect crystal, for its lattice, in the DFT code (6 atoms): 59 s on 16 vCPUs (AMD EPYC).", "RPBE single point, with a search for lower electronic states, in the DFT code, 5 runs (253 to 254 atoms): 34 to 42 s each on one H100.", "r²SCAN relaxations of forms, paths and saddles in the DFT code, 20 runs (97 atoms): 70 to 2,055 s each on 8 vCPUs (AMD EPYC, Intel Xeon).", "r²SCAN single point, with a search for lower electronic states, in the DFT code, 7 runs (96 to 97 atoms): 402 to 1,442 s each on 8 vCPUs (AMD EPYC, Intel Xeon).", "PBEsol single point, with a search for lower electronic states, in the DFT code, 4 runs (96 to 97 atoms): 216 to 330 s each on 8 vCPUs (AMD EPYC, AMD EPYC 9755, Intel Xeon).", "RPBE single point, with a search for lower electronic states, in the DFT code, 4 runs (96 to 97 atoms): 206 to 350 s each on 8 vCPUs (AMD EPYC, Intel Xeon)."]}